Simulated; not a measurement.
{"formula": "TaSe2", "space_group": "P-6m2", "property": "Raman spectrum", "method": {"name": "harmonic modes at Γ, from force constants by displacements in r²SCAN+rVV10", "program": "The DFT code, with our own scripts for the modes and their symmetries", "known_error": "In our tests on 8 metals, half of 23 measured Raman lines were met within 2.1%, but three were 13 to 15% off."}, "notes": ["Only a few kinds of bond are examined in naming a mode's motion, so it may also stretch others.", "The lines' areas aren't calculated.", "Scattering by magnons is left out.", "The k-points can move a metal's low modes far: in our tests a denser mesh raised one by half in one metal, and made a large imaginary one real in another.", "The values leave out spin–orbit coupling.", "The remaining notes are on the crystal's structure and ground state.", "The magnetic orders were compared without spin–orbit coupling, which is strong on Ta, and can change which is lowest."], "caution": "Some of these results are doubtful; see the notes after them.", "structure": {"cell": {"a": 3.455, "c": 25.866}, "sites": [["Ta", "1a", 0, 0, 0], ["Ta", "1d", "1/3", "2/3", 0.5], ["Ta", "2g", 0, 0, 0.2491], ["Se", "2g", 0, 0, 0.4356], ["Se", "2h", "1/3", "2/3", 0.0644], ["Se", "2i", "2/3", "1/3", 0.1849], ["Se", "2i", "2/3", "1/3", 0.3136]], "relaxed_in": "r²SCAN+rVV10", "starting_structure": "a calculated one from the Materials Project"}, "values": {"lines_allowed_by_symmetry": 16, "strongest_line_cm-1": null, "strongest_line_percent_of_area": null, "strongest_line_efficiency_1e-9_per_cm_per_sr": null, "total_efficiency_1e-9_per_cm_per_sr": null, "lines": [{"frequency_cm-1": 14, "symmetry": "E″", "kinetic_energy_and_motion": "Ta 54%, Se 46%"}, {"frequency_cm-1": 14, "symmetry": "E′", "kinetic_energy_and_motion": "Ta 54%, Se 46%"}, {"frequency_cm-1": 20, "symmetry": "E′", "kinetic_energy_and_motion": "Ta 54%, Se 46%"}, {"frequency_cm-1": 27, "symmetry": "A1′", "kinetic_energy_and_motion": "Ta 55%, Se 45%"}, {"frequency_cm-1": 136, "symmetry": "E″", "kinetic_energy_and_motion": "Se 100%"}, {"frequency_cm-1": 137, "symmetry": "E″", "kinetic_energy_and_motion": "Se 100%"}, {"frequency_cm-1": 137, "symmetry": "E′", "kinetic_energy_and_motion": "Se 100%"}, {"frequency_cm-1": 138, "symmetry": "E″", "kinetic_energy_and_motion": "Se 100%"}, {"frequency_cm-1": 203, "symmetry": "E′", "kinetic_energy_and_motion": "Se 54%, Ta 46%; stretches Ta–Se"}, {"frequency_cm-1": 204, "symmetry": "E″", "kinetic_energy_and_motion": "Se 54%, Ta 46%; stretches Ta–Se"}, {"frequency_cm-1": 204, "symmetry": "E′", "kinetic_energy_and_motion": "Se 54%, Ta 46%; stretches Ta–Se"}, {"frequency_cm-1": 205, "symmetry": "E′", "kinetic_energy_and_motion": "Se 54%, Ta 46%; stretches Ta–Se"}, {"frequency_cm-1": 233, "symmetry": "A1′", "kinetic_energy_and_motion": "Se 100%"}, {"frequency_cm-1": 236, "symmetry": "A1′", "kinetic_energy_and_motion": "Se 100%"}, {"frequency_cm-1": 240, "symmetry": "A1′", "kinetic_energy_and_motion": "Se 100%"}, {"frequency_cm-1": 263, "symmetry": "A1′", "kinetic_energy_and_motion": "Se 55%, Ta 45%; stretches Ta–Se"}], "optical_modes_by_where_symmetry_allows_them": {"Raman": "5A1′ + 5E″", "infrared": "6A2″", "Raman and infrared": "6E′"}}, "ground_state": {"method": "r²SCAN+rVV10", "program": "dft", "energy_above_hull_meV_per_atom": 0, "magnetic_order": "ferromagnetic", "kind_of_order_is_decided_in_this_method": false}, "notes_on_the_results": {"notes": ["In r²SCAN+rVV10 the crystal has no gap, so any laser would be in resonance.", "The lowest frequency is too near zero to tell whether the crystal would distort, since for such a vibration a real one under 20 cm⁻¹ can't be told from an imaginary one.", "A separate calculation of its harmonic spectrum, by frozen waves, found no imaginary mode at its own wavevectors.", "The remaining notes are on the crystal's structure and ground state.", "The magnetic order is undecided, since the lowest states are too close to rank with confidence. DFT often gives a metal weak moments that the real one lacks, so this one's may not be real.", "Spin–orbit coupling takes the ground state's density of states at the Fermi level from 0.45 to 0.61 per eV per atom. So large a change may come from a sharp peak, and is then unreliable.", "Spin–orbit coupling takes the ground state's largest spin moment from 0.41 to 0.27 μB."]}, "run_times": {"this_property": ["r²SCAN+rVV10 finite-difference Γ-point phonons with their ground state (12 atoms, 392 k-points, spin-polarised): 29 min on 16 vCPUs (AMD EPYC)."]}}